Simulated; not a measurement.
{"material": "ZrC on β-Ga₂O₃(001)", "family": "contacts to zinc oxide and gallium oxide", "design": {"semiconductor": "beta-Ga2O3", "face": "(001)", "contact": "ZrC"}, "name": "ZrC on β-Ga₂O₃(001)", "semiconductor": "beta-Ga2O3", "semiconductor_face": "(001)", "contact": "ZrC", "contact_structure": "rock salt", "contact_space_group": "Fm-3m", "spin": "none, so any magnetic order is left out", "terminating_element": null, "segregated_element": null, "method": "Periodic cells of alternating semiconductor and contact, each with two interfaces and its own orientation of the contact, which takes the strain. The learned potential PET-MAD chose each cell's endings and arrangement. The DFT code then relaxed all but the semiconductor's middle in r²SCAN (PAW, 480 eV). A barrier joins r²SCAN's Fermi level to the bulk's HSE06 band edges through the electrostatic potential in that middle. It and the interface energy are means of the cell's two interfaces. The interface energy is against the bulk semiconductor and the strained contact, whose strain energy is the learned potential's, at the chemical potentials given, which are in the middle of any range that is left free, and against the pure element for any added atoms. That with no reservoir has each cell at the potentials that favour it least, of those that the two crystals allow. A relaxation has settled once its forces are under 0.12 eV/Å and the next step promises under 0.03 eV, or once they are under 0.35 eV/Å and two steps have gained under 0.03 eV.", "check_against_measurements": {"summary": "This method failed its comparison with measurements on such contacts. Against published electron barriers of 28 contacts on ZnO and β-Ga₂O₃, it was 0.57 eV off (root mean square), and 0.28 eV too low on average. The difference between two contacts was 0.75 eV off, which is worse than the 0.25 eV of predicting none, as it makes barriers vary with the metal far more than measured ones do. Compounds and interface energies are unchecked. That comparison came before the search was made to favour stoichiometric faces, and a rerun of most of its cases was still worse than predicting none. The calculated gaps of ZnO and β-Ga₂O₃ are only 2.50 and 4.19 eV, against a measured 3.35 (as quoted in Allen's thesis, University of Canterbury, 2008) and 4.88 (as quoted by Mock et al., Physical Review B 96, 245205, 2017), so hole barriers are probably too low. So these values are this method's, and aren't known to be a real contact's.", "properties": {}}, "notes": ["every interface is clean and at 0 K; the search lets the outer 3 to 4 Å of each crystal mix, which for a reactive metal can take up most or all of the contact, as that may be only 11 Å thick", "the search is short and can miss the lowest arrangement, and the barriers have no image lowering or band bending", "the k-mesh is shifted to leave out the zone's centre, so states at a band's very edge aren't sampled; a negative barrier means that the Fermi level lies in the band, and its size is rough", "in choosing the cells, any more or less O than a stoichiometric face has was priced at whichever end of the semiconductor's range of chemical potentials favours it least"], "caution": "Some of these results are doubtful; see the notes after them.", "electron_barrier_eV": 0.05, "hole_barrier_eV": 4.13, "hse06_band_gap_eV": 4.19, "interface_energy_J_per_m2": -2.64, "interface_energy_with_no_reservoir_J_per_m2": 0.36, "values_are": "means over the cells", "cells_without_a_result": 0, "barrier_standard_error_eV": 0.14, "barrier_standard_error_is": "from the 0.27 eV by which such a contact's cells usually scatter", "chemical_potentials_against_the_elements_eV": {"Ga": -2.61, "O": -1.74, "Zr": -1.07, "C": -1.07}, "cells": [{"contact_face": "(111)", "contact_strains_percent": [2.4, -5.4], "area_angstrom2": 74.5, "formula": "C32Ga64O106Zr40", "electron_barrier_eV": -0.02, "hole_barrier_eV": 4.2, "interface_energy_J_per_m2": -2.42, "k_mesh": [4, 2, 1], "largest_force_eV_per_angstrom": 0.044, "relaxation_settled": true, "thickest_mixed_layer_angstrom": 0.0, "contact_atoms": 72, "contact_atoms_over_3.6_angstrom_from_the_semiconductors": 40, "structure_from_the_learned_potential": {"lattice_angstrom": [[-1.519, 6.128, 0.0], [-12.153, 0.0, 0.0], [5.268, -1.883, 36.755]], "species": ["Zr", "Zr", "Zr", "Zr", "Zr", "Zr", "Zr", "Zr", "C", "C", "C", "C", "C", "C", "C", "C", "Zr", "Zr", "Zr", "Zr", "Zr", "Zr", "Zr", "Zr", "O", "O", "O", "O", "O", "O", "O", "O", "O", "Ga", "Ga", "Ga", "Ga", "O", "O", "O", "O", "Ga", "Ga", "Ga", "Ga", "O", "O", "O", "O", "O", "O", "O", "O", "Ga", "Ga", "Ga", "Ga", "O", "O", "O", "O", "Ga", "Ga", "Ga", "Ga", "O", "O", "O", "O", "O", "O", "O", "O", "Ga", "Ga", "Ga", "Ga", "O", "O", "O", "O", "Ga", "Ga", "Ga", "Ga", "O", "O", "O", "O", "O", "O", "O", "O", "Ga", "Ga", "Ga", "Ga", "O", "O", "O", "O", "Ga", "Ga", "Ga", "Ga", "O", "O", "O", "O", "O", "O", "O", "O", "Ga", "Ga", "Ga", "Ga", "O", "O", "O", "O", "Ga", "Ga", "Ga", "Ga", "O", "O", "O", "O", "O", "O", "O", "O", "Ga", "Ga", "Ga", "Ga", "O", "O", "O", "O", "Ga", "Ga", "Ga", "Ga", "O", "O", "O", "O", "O", "O", "O", "O", "Ga", "Ga", "Ga", "Ga", "O", "O", "O", "O", "Ga", "Ga", "Ga", "Ga", "O", "O", "O", "O", "O", "O", "O", "O", "Ga", "Ga", "Ga", "Ga", "O", "O", "O", "O", "Ga", "Ga", "Ga", "Ga", "O", "O", "O", "O", "O", "O", "O", "O", "O", "Zr", "Zr", "Zr", "Zr", "Zr", "Zr", "Zr", "Zr", "C", "C", "C", "C", "C", "C", "C", "C", "Zr", "Zr", "Zr", "Zr", "Zr", "Zr", "Zr", "Zr", "C", "C", "C", "C", "C", "C", "C", "C", "Zr", "Zr", "Zr", "Zr", "Zr", "Zr", "Zr", "Zr", "C", "C", "C", "C", "C", "C", "C", "C"], "cartesian_positions_angstrom": [[-4.198, 1.966, -15.704], [-7.446, 2.758, -15.667], [-0.957, 1.204, -15.678], [-4.973, 5.038, -15.678], [-1.732, 4.269, -15.668], [-10.677, 3.52, -15.637], [-8.202, 5.822, -15.634], [-9.909, 0.463, -15.618], [-3.61, 3.744, -14.329], [-6.894, 4.593, -14.198], [-2.909, 0.635, -14.194], [-12.529, 2.996, -14.178], [-13.317, 6.059, -14.182], [-10.139, 5.364, -14.132], [-9.344, 2.244, -14.116], [-6.137, 1.405, -14.114], [-5.529, 3.265, -13.089], [-2.333, 2.42, -13.032], [-8.811, 4.018, -13.012], [-3.047, 5.494, -12.961], [-12.028, 4.772, -12.92], [-7.936, 1.009, -12.9], [-11.347, 1.67, -12.862], [-4.636, 0.22, -12.797], [-4.138, 2.138, -11.972], [-1.043, 1.112, -11.837], [-7.369, 3.04, -11.802], [-10.618, 3.558, -11.773], [-1.689, 4.115, -11.713], [-4.596, 4.672, -11.726], [-10.591, 0.238, -10.957], [-7.574, 0.126, -10.915], [-4.68, 0.043, -10.629], [-4.43, 3.363, -10.276], [-1.452, 3.314, -10.05], [-10.52, 3.286, -9.96], [-7.452, 3.226, -9.949], [-12.08, 2.344, -9.821], [-9.026, 2.284, -9.797], [-2.949, 2.314, -9.778], [-5.886, 2.358, -9.707], [-9.076, 0.385, -9.67], [-6.134, 0.431, -9.547], [-11.979, 0.479, -9.499], [-3.241, 0.456, -9.397], [-4.44, 4.719, -8.928], [-1.463, 4.751, -8.901], [-10.618, 4.732, -8.872], [-7.62, 4.668, -8.828], [-1.479, 0.627, -8.28], [-7.573, 0.617, -8.18], [-10.582, 0.623, -8.151], [-4.573, 0.586, -8.024], [-3.038, 4.855, -7.456], [-9.103, 4.872, -7.393], [-12.146, 4.877, -7.374], [-6.096, 4.86, -7.343], [-12.147, 2.947, -7.175], [-9.117, 2.949, -7.149], [-3.02, 2.94, -7.159], [-6.094, 2.963, -7.105], [-1.509, 1.927, -6.837], [-7.603, 1.933, -6.807], [-10.627, 1.958, -6.79], [-4.56, 1.996, -6.775], [-1.53, 5.225, -6.296], [-10.628, 5.223, -6.279], [-7.614, 5.235, -6.257], [-4.534, 5.197, -6.292], [-10.636, 1.468, -5.052], [-7.602, 1.47, -5.054], [-4.556, 1.481, -5.04], [-1.515, 1.475, -5.075], [-1.519, 4.751, -4.484], [-10.634, 4.751, -4.484], [-7.596, 4.751, -4.484], [-4.557, 4.751, -4.484], [-12.153, 3.757, -4.196], [-9.115, 3.757, -4.196], [-6.076, 3.757, -4.196], [-3.038, 3.757, -4.196], [-12.153, 1.848, -3.866], [-9.115, 1.848, -3.866], [-6.076, 1.848, -3.866], [-3.038, 1.848, -3.866], [-1.519, 6.085, -3.178], [-10.634, 6.085, -3.178], [-7.596, 6.085, -3.178], [-4.557, 6.085, -3.178], [-10.634, 2.013, -2.462], [-7.596, 2.013, -2.462], [-4.557, 2.013, -2.462], [-1.519, 2.013, -2.462], [-10.634, 0.123, -1.775], [-7.596, 0.123, -1.775], [-4.557, 0.123, -1.775], [-1.519, 0.123, -1.775], [-12.153, 4.341, -1.445], [-9.115, 4.341, -1.445], [-6.076, 4.341, -1.445], [-3.038, 4.341, -1.445], [-10.634, 3.348, -1.156], [-7.596, 3.348, -1.156], [-4.557, 3.348, -1.156], [-1.519, 3.348, -1.156], [-12.153, 0.476, -0.616], [-9.115, 0.476, -0.616], [-6.076, 0.476, -0.616], [-3.038, 0.476, -0.616], [-10.634, 2.88, 0.616], [-7.596, 2.88, 0.616], [-4.557, 2.88, 0.616], [-1.519, 2.88, 0.616], [-12.153, 0.008, 1.156], [-9.115, 0.008, 1.156], [-6.076, 0.008, 1.156], [-3.038, 0.008, 1.156], [-12.153, 5.143, 1.445], [-9.115, 5.143, 1.445], [-6.076, 5.143, 1.445], [-3.038, 5.143, 1.445], [-12.153, 3.233, 1.775], [-9.115, 3.233, 1.775], [-6.076, 3.233, 1.775], [-3.038, 3.233, 1.775], [-12.153, 1.343, 2.462], [-9.115, 1.343, 2.462], [-6.076, 1.343, 2.462], [-3.038, 1.343, 2.462], [-10.634, 3.399, 3.178], [-7.596, 3.399, 3.178], [-4.557, 3.399, 3.178], [-1.519, 3.399, 3.178], [-10.634, 1.509, 3.866], [-7.596, 1.509, 3.866], [-4.557, 1.509, 3.866], [-1.519, 1.509, 3.866], [-12.153, 5.727, 4.196], [-9.115, 5.727, 4.196], [-6.076, 5.727, 4.196], [-3.038, 5.727, 4.196], [-10.634, 4.734, 4.484], [-7.596, 4.734, 4.484], [-4.557, 4.734, 4.484], [-1.519, 4.734, 4.484], [-12.155, 1.876, 5.041], [-9.109, 1.886, 5.056], [-6.074, 1.889, 5.052], [-3.043, 1.882, 5.076], [-10.617, 4.249, 6.258], [-7.603, 4.262, 6.28], [-4.547, 4.261, 6.297], [-1.543, 4.286, 6.292], [-12.149, 1.364, 6.776], [-6.082, 1.398, 6.79], [-9.106, 1.423, 6.808], [-3.047, 1.431, 6.838], [-10.616, 0.394, 7.106], [-1.536, 0.418, 7.158], [-7.591, 0.407, 7.149], [-4.562, 0.409, 7.172], [-12.136, 4.626, 7.345], [-6.084, 4.608, 7.374], [-9.128, 4.612, 7.393], [-3.038, 4.632, 7.455], [-12.137, 2.772, 8.026], [-6.125, 2.734, 8.148], [-9.138, 2.74, 8.18], [-3.078, 2.732, 8.278], [-10.607, 4.818, 8.828], [-7.609, 4.756, 8.87], [-4.61, 4.734, 8.899], [-1.634, 4.768, 8.926], [-1.318, 2.902, 9.4], [-4.73, 2.878, 9.497], [-10.576, 2.927, 9.547], [-7.632, 2.972, 9.669], [-10.821, 0.999, 9.706], [-1.606, 1.042, 9.773], [-7.682, 1.072, 9.794], [-4.627, 1.011, 9.815], [-9.256, 0.13, 9.953], [-6.186, 0.072, 9.96], [-3.101, 0.042, 10.051], [-1.644, 6.124, 10.277], [-12.03, 3.315, 10.631], [-9.135, 3.23, 10.914], [-6.116, 3.118, 10.955], [-4.385, 5.369, 11.712], [-1.476, 4.814, 11.724], [-7.606, 5.929, 11.772], [-9.337, 0.323, 11.803], [-3.509, 2.245, 11.834], [-0.416, 1.22, 11.971], [-12.07, 3.139, 12.796], [-5.362, 1.691, 12.86], [-8.769, 2.351, 12.898], [-6.199, 4.717, 12.921], [-3.026, 3.993, 12.961], [-9.413, 5.471, 13.012], [-2.224, 0.938, 13.032], [-11.178, 0.094, 13.088], [-10.567, 1.954, 14.109], [-7.36, 1.114, 14.117], [-8.086, 4.124, 14.131], [-4.907, 3.427, 14.179], [-4.176, 0.363, 14.179], [-1.643, 2.723, 14.19], [-11.332, 4.895, 14.197], [-2.462, 5.742, 14.328], [-6.803, 2.895, 15.615], [-10.028, 3.664, 15.632], [-7.552, 5.966, 15.636], [-4.345, 5.217, 15.666], [-1.103, 4.447, 15.676], [-3.601, 2.154, 15.676], [-9.264, 0.6, 15.667], [-0.361, 1.391, 15.702], [-11.892, 3.166, 16.996], [-11.132, 0.112, 16.994], [-2.994, 3.929, 17.003], [-2.228, 0.878, 17.003], [-6.222, 4.691, 16.986], [-5.446, 1.626, 16.98], [-9.433, 5.464, 16.973], [-8.668, 2.385, 16.974], [-2.41, 5.715, 18.38], [-1.652, 2.655, 18.384], [-4.118, 0.355, 18.385], [-4.875, 3.422, 18.389], [-7.325, 1.121, 18.368], [-8.086, 4.182, 18.364], [-10.552, 1.888, 18.372], [-11.31, 4.949, 18.369], [-13.22, 4.436, 19.754], [-12.462, 1.362, 19.758], [-4.292, 5.218, 19.778], [-3.527, 2.138, 19.779], [-7.513, 5.977, 19.772], [-6.737, 2.912, 19.766], [-9.212, 0.597, 19.749], [-9.964, 3.674, 19.749]]}, "structure_relaxed_in_r2scan": {"lattice_angstrom": [[-1.519, 6.128, 0.0], [-12.153, 0.0, 0.0], [5.228, -1.903, 36.74]], "species": ["Zr", "Zr", "Zr", "Zr", "Zr", "Zr", "Zr", "Zr", "C", "C", "C", "C", "C", "C", "C", "C", "Zr", "Zr", "Zr", "Zr", "Zr", "Zr", "Zr", "Zr", "O", "O", "O", "O", "O", "O", "O", "O", "O", "Ga", "Ga", "Ga", "Ga", "O", "O", "O", "O", "Ga", "Ga", "Ga", "Ga", "O", "O", "O", "O", "O", "O", "O", "O", "Ga", "Ga", "Ga", "Ga", "O", "O", "O", "O", "Ga", "Ga", "Ga", "Ga", "O", "O", "O", "O", "O", "O", "O", "O", "Ga", "Ga", "Ga", "Ga", "O", "O", "O", "O", "Ga", "Ga", "Ga", "Ga", "O", "O", "O", "O", "O", "O", "O", "O", "Ga", "Ga", "Ga", "Ga", "O", "O", "O", "O", "Ga", "Ga", "Ga", "Ga", "O", "O", "O", "O", "O", "O", "O", "O", "Ga", "Ga", "Ga", "Ga", "O", "O", "O", "O", "Ga", "Ga", "Ga", "Ga", "O", "O", "O", "O", "O", "O", "O", "O", "Ga", "Ga", "Ga", "Ga", "O", "O", "O", "O", "Ga", "Ga", "Ga", "Ga", "O", "O", "O", "O", "O", "O", "O", "O", "Ga", "Ga", "Ga", "Ga", "O", "O", "O", "O", "Ga", "Ga", "Ga", "Ga", "O", "O", "O", "O", "O", "O", "O", "O", "Ga", "Ga", "Ga", "Ga", "O", "O", "O", "O", "Ga", "Ga", "Ga", "Ga", "O", "O", "O", "O", "O", "O", "O", "O", "O", "Zr", "Zr", "Zr", "Zr", "Zr", "Zr", "Zr", "Zr", "C", "C", "C", "C", "C", "C", "C", "C", "Zr", "Zr", "Zr", "Zr", "Zr", "Zr", "Zr", "Zr", "C", "C", "C", "C", "C", "C", "C", "C", "Zr", "Zr", "Zr", "Zr", "Zr", "Zr", "Zr", "Zr", "C", "C", "C", "C", "C", "C", "C", "C"], "cartesian_positions_angstrom": [[-4.168, 1.986, -15.715], [-7.427, 2.77, -15.683], [-0.937, 1.213, -15.69], [-4.954, 5.053, -15.69], [-1.715, 4.28, -15.681], [-10.67, 3.523, -15.652], [-8.185, 5.83, -15.658], [-9.895, 0.465, -15.642], [-3.61, 3.76, -14.314], [-6.876, 4.59, -14.213], [-2.904, 0.651, -14.189], [-12.527, 3.002, -14.189], [-13.323, 6.067, -14.185], [-10.13, 5.361, -14.145], [-9.312, 2.254, -14.136], [-6.12, 1.434, -14.123], [-5.502, 3.292, -13.097], [-2.311, 2.431, -13.036], [-8.799, 4.019, -13.033], [-3.039, 5.506, -12.959], [-12.012, 4.782, -12.936], [-7.92, 1.011, -12.932], [-11.333, 1.67, -12.888], [-4.658, 0.246, -12.841], [-4.132, 2.139, -11.964], [-1.037, 1.128, -11.825], [-7.36, 3.054, -11.796], [-10.597, 3.57, -11.764], [-1.664, 4.11, -11.711], [-4.55, 4.67, -11.676], [-10.617, 0.238, -10.909], [-7.613, 0.152, -10.874], [-4.711, 0.035, -10.638], [-4.435, 3.338, -10.281], [-1.464, 3.31, -10.052], [-10.536, 3.293, -9.961], [-7.463, 3.232, -9.962], [-12.091, 2.364, -9.752], [-9.038, 2.301, -9.739], [-2.956, 2.311, -9.732], [-5.902, 2.358, -9.68], [-9.102, 0.392, -9.68], [-6.168, 0.432, -9.574], [-11.999, 0.48, -9.516], [-3.272, 0.44, -9.43], [-4.486, 4.705, -8.883], [-1.485, 4.739, -8.865], [-10.623, 4.733, -8.838], [-7.628, 4.665, -8.809], [-1.491, 0.618, -8.238], [-7.569, 0.614, -8.143], [-10.608, 0.622, -8.123], [-4.566, 0.587, -8.017], [-3.042, 4.866, -7.462], [-9.105, 4.879, -7.4], [-12.152, 4.884, -7.386], [-6.085, 4.856, -7.373], [-12.153, 2.961, -7.098], [-9.121, 2.958, -7.08], [-3.023, 2.956, -7.092], [-6.092, 2.966, -7.048], [-1.515, 1.927, -6.841], [-7.604, 1.938, -6.808], [-10.635, 1.956, -6.794], [-4.557, 1.986, -6.787], [-1.529, 5.229, -6.271], [-10.63, 5.23, -6.26], [-7.605, 5.228, -6.245], [-4.538, 5.205, -6.268], [-10.635, 1.487, -5.027], [-7.6, 1.487, -5.03], [-4.557, 1.498, -5.02], [-1.516, 1.495, -5.048], [-1.519, 4.751, -4.484], [-10.634, 4.751, -4.484], [-7.596, 4.751, -4.484], [-4.557, 4.751, -4.484], [-12.153, 3.757, -4.196], [-9.115, 3.757, -4.196], [-6.076, 3.757, -4.196], [-3.038, 3.757, -4.196], [-12.153, 1.848, -3.866], [-9.115, 1.848, -3.866], [-6.076, 1.848, -3.866], [-3.038, 1.848, -3.866], [-1.519, 6.085, -3.178], [-10.634, 6.085, -3.178], [-7.596, 6.085, -3.178], [-4.557, 6.085, -3.178], [-10.634, 2.013, -2.462], [-7.596, 2.013, -2.462], [-4.557, 2.013, -2.462], [-1.519, 2.013, -2.462], [-10.634, 0.123, -1.775], [-7.596, 0.123, -1.775], [-4.557, 0.123, -1.775], [-1.519, 0.123, -1.775], [-12.153, 4.341, -1.445], [-9.115, 4.341, -1.445], [-6.076, 4.341, -1.445], [-3.038, 4.341, -1.445], [-10.634, 3.348, -1.156], [-7.596, 3.348, -1.156], [-4.557, 3.348, -1.156], [-1.519, 3.348, -1.156], [-12.153, 0.476, -0.616], [-9.115, 0.476, -0.616], [-6.076, 0.476, -0.616], [-3.038, 0.476, -0.616], [-10.634, 2.88, 0.616], [-7.596, 2.88, 0.616], [-4.557, 2.88, 0.616], [-1.519, 2.88, 0.616], [-12.153, 0.008, 1.156], [-9.115, 0.008, 1.156], [-6.076, 0.008, 1.156], [-3.038, 0.008, 1.156], [-12.153, 5.143, 1.445], [-9.115, 5.143, 1.445], [-6.076, 5.143, 1.445], [-3.038, 5.143, 1.445], [-12.153, 3.233, 1.775], [-9.115, 3.233, 1.775], [-6.076, 3.233, 1.775], [-3.038, 3.233, 1.775], [-12.153, 1.343, 2.462], [-9.115, 1.343, 2.462], [-6.076, 1.343, 2.462], [-3.038, 1.343, 2.462], [-10.634, 3.399, 3.178], [-7.596, 3.399, 3.178], [-4.557, 3.399, 3.178], [-1.519, 3.399, 3.178], [-10.634, 1.509, 3.866], [-7.596, 1.509, 3.866], [-4.557, 1.509, 3.866], [-1.519, 1.509, 3.866], [-12.153, 5.727, 4.196], [-9.115, 5.727, 4.196], [-6.076, 5.727, 4.196], [-3.038, 5.727, 4.196], [-10.634, 4.734, 4.484], [-7.596, 4.734, 4.484], [-4.557, 4.734, 4.484], [-1.519, 4.734, 4.484], [-12.153, 1.859, 5.02], [-9.11, 1.87, 5.03], [-6.075, 1.87, 5.027], [-3.041, 1.862, 5.048], [-10.623, 4.257, 6.245], [-7.599, 4.256, 6.26], [-4.546, 4.256, 6.271], [-1.537, 4.28, 6.268], [-12.152, 1.371, 6.787], [-6.074, 1.402, 6.795], [-9.105, 1.42, 6.808], [-3.041, 1.431, 6.842], [-10.617, 0.392, 7.048], [-1.533, 0.402, 7.092], [-7.588, 0.4, 7.08], [-4.557, 0.397, 7.098], [-12.143, 4.63, 7.373], [-6.076, 4.602, 7.386], [-9.123, 4.607, 7.4], [-3.033, 4.62, 7.462], [-12.142, 2.771, 8.017], [-6.099, 2.736, 8.123], [-9.138, 2.744, 8.143], [-3.064, 2.741, 8.238], [-10.598, 4.822, 8.809], [-7.602, 4.754, 8.838], [-4.588, 4.748, 8.865], [-1.587, 4.782, 8.883], [-1.282, 2.919, 9.431], [-4.707, 2.879, 9.515], [-10.538, 2.927, 9.574], [-7.603, 2.967, 9.68], [-10.803, 1.001, 9.68], [-1.596, 1.048, 9.733], [-7.667, 1.058, 9.738], [-4.614, 0.995, 9.752], [-9.242, 0.127, 9.962], [-6.169, 0.066, 9.962], [-3.088, 0.049, 10.052], [-1.636, 6.15, 10.281], [-11.994, 3.325, 10.637], [-9.092, 3.207, 10.874], [-6.088, 3.122, 10.909], [-4.405, 5.379, 11.712], [-1.519, 4.819, 11.676], [-7.625, 5.918, 11.765], [-9.343, 0.306, 11.796], [-3.513, 2.233, 11.825], [-0.417, 1.222, 11.964], [-12.045, 3.116, 12.842], [-5.37, 1.691, 12.888], [-8.782, 2.35, 12.932], [-6.209, 4.708, 12.936], [-3.03, 3.983, 12.96], [-9.422, 5.471, 13.033], [-2.238, 0.93, 13.036], [-11.2, 0.07, 13.098], [-10.582, 1.928, 14.123], [-7.389, 1.107, 14.136], [-8.091, 4.128, 14.146], [-4.898, 3.423, 14.185], [-4.175, 0.36, 14.189], [-1.645, 2.711, 14.189], [-11.345, 4.899, 14.213], [-2.458, 5.729, 14.315], [-6.806, 2.897, 15.642], [-10.035, 3.66, 15.658], [-7.55, 5.966, 15.652], [-4.352, 5.21, 15.681], [-1.113, 4.436, 15.69], [-3.611, 2.149, 15.69], [-9.274, 0.592, 15.684], [-0.38, 1.376, 15.715], [-11.901, 3.159, 16.986], [-11.154, 0.1, 16.989], [-3.0, 3.924, 17.003], [-2.236, 0.868, 17.001], [-6.23, 4.686, 16.987], [-5.452, 1.624, 16.979], [-9.445, 5.449, 16.969], [-8.67, 2.385, 16.972], [-2.423, 5.709, 18.376], [-1.667, 2.647, 18.378], [-4.132, 0.346, 18.38], [-4.892, 3.413, 18.382], [-7.34, 1.113, 18.361], [-8.1, 4.174, 18.358], [-10.568, 1.878, 18.365], [-11.324, 4.94, 18.362], [-13.244, 4.428, 19.754], [-12.471, 1.359, 19.752], [-4.321, 5.202, 19.768], [-3.546, 2.138, 19.771], [-7.539, 5.962, 19.762], [-6.761, 2.9, 19.753], [-9.237, 0.59, 19.74], [-9.991, 3.662, 19.738]]}}, {"contact_face": "(111)", "contact_strains_percent": [3.7, -6.6], "area_angstrom2": 55.9, "formula": "C24Ga48O81Zr30", "electron_barrier_eV": 0.01, "hole_barrier_eV": 4.17, "interface_energy_J_per_m2": -2.98, "k_mesh": [4, 4, 1], "largest_force_eV_per_angstrom": 0.08, "relaxation_settled": true, "thickest_mixed_layer_angstrom": 0.0, "contact_atoms": 54, "contact_atoms_over_3.6_angstrom_from_the_semiconductors": 30, "structure_from_the_learned_potential": {"lattice_angstrom": [[-1.519, 6.128, 0.0], [-9.115, 0.0, 0.0], [-0.976, -2.155, 37.031]], "species": ["Zr", "Zr", "Zr", "Zr", "Zr", "Zr", "C", "C", "C", "C", "C", "C", "Zr", "Zr", "Zr", "Zr", "Zr", "Zr", "O", "O", "O", "O", "O", "O", "O", "Ga", "Ga", "Ga", "O", "O", "O", "Ga", "Ga", "Ga", "O", "O", "O", "O", "O", "O", "Ga", "Ga", "Ga", "O", "O", "O", "Ga", "Ga", "Ga", "O", "O", "O", "O", "O", "O", "Ga", "Ga", "Ga", "O", "O", "O", "Ga", "Ga", "Ga", "O", "O", "O", "O", "O", "O", "Ga", "Ga", "Ga", "O", "O", "O", "Ga", "Ga", "Ga", "O", "O", "O", "O", "O", "O", "Ga", "Ga", "Ga", "O", "O", "O", "Ga", "Ga", "Ga", "O", "O", "O", "O", "O", "O", "Ga", "Ga", "Ga", "O", "O", "O", "Ga", "Ga", "Ga", "O", "O", "O", "O", "O", "O", "Ga", "Ga", "Ga", "O", "O", "O", "Ga", "Ga", "Ga", "O", "O", "O", "O", "O", "O", "Ga", "Ga", "Ga", "O", "O", "O", "Ga", "Ga", "Ga", "O", "O", "O", "O", "O", "O", "O", "O", "Zr", "Zr", "Zr", "Zr", "Zr", "Zr", "C", "C", "C", "C", "C", "C", "Zr", "Zr", "Zr", "Zr", "Zr", "Zr", "C", "C", "C", "C", "C", "C", "Zr", "Zr", "Zr", "Zr", "Zr", "Zr", "C", "C", "C", "C", "C", "C"], "cartesian_positions_angstrom": [[-7.072, 1.746, -15.679], [-4.571, 3.815, -15.663], [-7.846, 4.814, -15.658], [-1.27, 2.788, -15.651], [-3.784, 0.746, -15.652], [-2.014, 5.852, -15.626], [-6.466, 3.459, -14.296], [-9.793, 4.522, -14.202], [-3.975, 5.549, -14.172], [-3.19, 2.458, -14.163], [-5.762, 0.358, -14.15], [-9.078, 1.328, -14.052], [-8.44, 3.126, -13.045], [-2.642, 4.166, -13.016], [-5.176, 2.094, -12.962], [-5.88, 5.164, -12.946], [-1.907, 1.11, -12.831], [-7.559, 0.098, -12.78], [-7.02, 1.967, -11.997], [-1.248, 3.102, -11.802], [-4.484, 3.82, -11.757], [-7.495, 4.519, -11.681], [-3.906, 0.68, -11.597], [-1.348, 0.157, -10.923], [-9.139, 6.083, -10.607], [-7.39, 3.367, -10.178], [-4.396, 3.277, -9.989], [-1.298, 3.256, -9.945], [-5.924, 2.301, -9.778], [-8.862, 2.341, -9.754], [-2.874, 2.332, -9.763], [-2.912, 0.439, -9.709], [-9.091, 0.416, -9.546], [-6.222, 0.446, -9.363], [-4.524, 4.769, -8.947], [-7.482, 4.7, -8.856], [-1.505, 4.672, -8.807], [-4.527, 0.62, -8.271], [-1.467, 0.618, -8.191], [-7.596, 0.598, -8.028], [-6.064, 4.87, -7.436], [-3.026, 4.874, -7.397], [-9.122, 4.859, -7.334], [-3.05, 2.944, -7.154], [-6.055, 2.946, -7.154], [-9.132, 2.955, -7.122], [-4.553, 1.915, -6.834], [-1.532, 1.934, -6.813], [-7.595, 2.002, -6.77], [-1.536, 5.234, -6.255], [-7.571, 5.21, -6.275], [-4.556, 5.232, -6.301], [-7.595, 1.486, -5.037], [-4.558, 1.469, -5.069], [-1.524, 1.477, -5.057], [-1.519, 4.751, -4.484], [-7.596, 4.751, -4.484], [-4.557, 4.751, -4.484], [-9.115, 3.757, -4.196], [-6.076, 3.757, -4.196], [-3.038, 3.757, -4.196], [-9.115, 1.848, -3.866], [-6.076, 1.848, -3.866], [-3.038, 1.848, -3.866], [-1.519, 6.085, -3.178], [-7.596, 6.085, -3.178], [-4.557, 6.085, -3.178], [-7.596, 2.013, -2.462], [-4.557, 2.013, -2.462], [-1.519, 2.013, -2.462], [-7.596, 0.123, -1.775], [-4.557, 0.123, -1.775], [-1.519, 0.123, -1.775], [-9.115, 4.341, -1.445], [-6.076, 4.341, -1.445], [-3.038, 4.341, -1.445], [-7.596, 3.348, -1.156], [-4.557, 3.348, -1.156], [-1.519, 3.348, -1.156], [-9.115, 0.476, -0.616], [-6.076, 0.476, -0.616], [-3.038, 0.476, -0.616], [-7.596, 2.88, 0.616], [-4.557, 2.88, 0.616], [-1.519, 2.88, 0.616], [-9.115, 0.008, 1.156], [-6.076, 0.008, 1.156], [-3.038, 0.008, 1.156], [-9.115, 5.143, 1.445], [-6.076, 5.143, 1.445], [-3.038, 5.143, 1.445], [-9.115, 3.233, 1.775], [-6.076, 3.233, 1.775], [-3.038, 3.233, 1.775], [-9.115, 1.343, 2.462], [-6.076, 1.343, 2.462], [-3.038, 1.343, 2.462], [-7.596, 3.399, 3.178], [-4.557, 3.399, 3.178], [-1.519, 3.399, 3.178], [-7.596, 1.509, 3.866], [-4.557, 1.509, 3.866], [-1.519, 1.509, 3.866], [-9.115, 5.727, 4.196], [-6.076, 5.727, 4.196], [-3.038, 5.727, 4.196], [-7.596, 4.734, 4.484], [-4.557, 4.734, 4.484], [-1.519, 4.734, 4.484], [-9.115, 1.885, 5.026], [-6.076, 1.884, 5.061], [-3.036, 1.877, 5.038], [-7.585, 4.305, 6.307], [-4.578, 4.28, 6.288], [-1.52, 4.307, 6.279], [-9.125, 1.378, 6.759], [-3.016, 1.391, 6.781], [-6.068, 1.397, 6.808], [-7.592, 0.424, 7.143], [-1.516, 0.393, 7.134], [-4.546, 0.444, 7.182], [-3.035, 4.631, 7.403], [-9.14, 4.641, 7.418], [-6.075, 4.658, 7.444], [-9.159, 2.742, 8.033], [-3.01, 2.764, 8.054], [-6.072, 2.675, 8.26], [-4.669, 4.74, 8.87], [-7.552, 4.718, 8.92], [-1.505, 4.855, 8.933], [-7.725, 2.781, 9.317], [-4.384, 2.816, 9.38], [-1.536, 3.006, 9.7], [-7.609, 0.939, 9.818], [-1.738, 1.01, 9.824], [-4.625, 0.979, 9.931], [-0.139, 0.188, 10.148], [-7.657, 6.077, 10.158], [-4.656, 6.017, 10.225], [-3.115, 3.426, 10.623], [-9.008, 2.968, 10.625], [-4.628, 5.146, 11.906], [-7.722, 5.855, 11.998], [-0.33, 0.612, 12.03], [-6.834, 2.843, 12.11], [-1.204, 3.995, 12.262], [-3.728, 1.698, 12.305], [-8.841, 2.614, 12.85], [-3.082, 3.56, 12.912], [-5.582, 1.554, 13.235], [-6.353, 4.587, 13.248], [-2.292, 0.533, 13.304], [-9.64, 5.619, 13.317], [-1.698, 2.258, 14.434], [-8.26, 4.231, 14.449], [-4.985, 3.269, 14.466], [-7.519, 1.227, 14.5], [-2.487, 5.278, 14.52], [-4.237, 0.159, 14.582], [-0.348, 0.889, 15.895], [-1.122, 3.926, 15.918], [-4.393, 4.952, 15.925], [-3.636, 1.906, 15.926], [-7.684, 5.969, 15.934], [-6.94, 2.912, 15.932], [-2.276, 0.562, 17.281], [-9.626, 5.668, 17.272], [-6.333, 4.64, 17.292], [-3.026, 3.62, 17.28], [-8.855, 2.6, 17.261], [-5.558, 1.578, 17.271], [-4.964, 3.304, 18.66], [-1.674, 2.278, 18.657], [-7.499, 1.259, 18.65], [-4.204, 0.24, 18.656], [-2.434, 5.346, 18.652], [-8.259, 4.322, 18.654], [-4.373, 5.026, 20.062], [-1.078, 3.996, 20.041], [-6.891, 2.988, 20.034], [-3.594, 1.954, 20.054], [-0.318, 0.922, 20.048], [-7.666, 6.04, 20.048]]}, "structure_relaxed_in_r2scan": {"lattice_angstrom": [[-1.519, 6.128, 0.0], [-9.115, 0.0, 0.0], [-0.998, -2.186, 37.013]], "species": ["Zr", "Zr", "Zr", "Zr", "Zr", "Zr", "C", "C", "C", "C", "C", "C", "Zr", "Zr", "Zr", "Zr", "Zr", "Zr", "O", "O", "O", "O", "O", "O", "O", "Ga", "Ga", "Ga", "O", "O", "O", "Ga", "Ga", "Ga", "O", "O", "O", "O", "O", "O", "Ga", "Ga", "Ga", "O", "O", "O", "Ga", "Ga", "Ga", "O", "O", "O", "O", "O", "O", "Ga", "Ga", "Ga", "O", "O", "O", "Ga", "Ga", "Ga", "O", "O", "O", "O", "O", "O", "Ga", "Ga", "Ga", "O", "O", "O", "Ga", "Ga", "Ga", "O", "O", "O", "O", "O", "O", "Ga", "Ga", "Ga", "O", "O", "O", "Ga", "Ga", "Ga", "O", "O", "O", "O", "O", "O", "Ga", "Ga", "Ga", "O", "O", "O", "Ga", "Ga", "Ga", "O", "O", "O", "O", "O", "O", "Ga", "Ga", "Ga", "O", "O", "O", "Ga", "Ga", "Ga", "O", "O", "O", "O", "O", "O", "Ga", "Ga", "Ga", "O", "O", "O", "Ga", "Ga", "Ga", "O", "O", "O", "O", "O", "O", "O", "O", "Zr", "Zr", "Zr", "Zr", "Zr", "Zr", "C", "C", "C", "C", "C", "C", "Zr", "Zr", "Zr", "Zr", "Zr", "Zr", "C", "C", "C", "C", "C", "C", "Zr", "Zr", "Zr", "Zr", "Zr", "Zr", "C", "C", "C", "C", "C", "C"], "cartesian_positions_angstrom": [[-7.075, 1.761, -15.679], [-4.567, 3.82, -15.664], [-7.848, 4.83, -15.659], [-1.262, 2.792, -15.65], [-3.783, 0.749, -15.661], [-2.011, 5.853, -15.638], [-6.471, 3.469, -14.285], [-9.788, 4.525, -14.222], [-3.986, 5.552, -14.172], [-3.203, 2.466, -14.159], [-5.781, 0.368, -14.142], [-9.066, 1.366, -14.095], [-8.433, 3.152, -13.05], [-2.646, 4.178, -13.018], [-5.203, 2.121, -12.98], [-5.886, 5.181, -12.954], [-1.9, 1.12, -12.853], [-7.602, 0.116, -12.803], [-7.042, 1.979, -11.969], [-1.236, 3.124, -11.788], [-4.48, 3.818, -11.747], [-7.467, 4.526, -11.656], [-3.903, 0.667, -11.55], [-1.355, 0.172, -10.874], [-9.153, 6.076, -10.593], [-7.392, 3.332, -10.202], [-4.4, 3.274, -9.988], [-1.305, 3.257, -9.951], [-5.922, 2.297, -9.727], [-8.869, 2.344, -9.704], [-2.879, 2.338, -9.702], [-2.934, 0.433, -9.785], [-9.103, 0.42, -9.545], [-6.232, 0.429, -9.382], [-4.526, 4.771, -8.919], [-7.494, 4.68, -8.836], [-1.501, 4.66, -8.776], [-4.554, 0.609, -8.222], [-1.452, 0.614, -8.144], [-7.58, 0.591, -8.009], [-6.061, 4.879, -7.452], [-3.024, 4.889, -7.408], [-9.114, 4.853, -7.352], [-3.051, 2.957, -7.08], [-6.054, 2.96, -7.085], [-9.127, 2.96, -7.051], [-4.554, 1.916, -6.839], [-1.532, 1.935, -6.815], [-7.589, 1.994, -6.78], [-1.525, 5.231, -6.238], [-7.571, 5.209, -6.256], [-4.554, 5.232, -6.278], [-7.594, 1.498, -5.017], [-4.558, 1.484, -5.044], [-1.522, 1.49, -5.032], [-1.519, 4.751, -4.484], [-7.596, 4.751, -4.484], [-4.557, 4.751, -4.484], [-9.115, 3.757, -4.196], [-6.076, 3.757, -4.196], [-3.038, 3.757, -4.196], [-9.115, 1.848, -3.866], [-6.076, 1.848, -3.866], [-3.038, 1.848, -3.866], [-1.519, 6.085, -3.178], [-7.596, 6.085, -3.178], [-4.557, 6.085, -3.178], [-7.596, 2.013, -2.462], [-4.557, 2.013, -2.462], [-1.519, 2.013, -2.462], [-7.596, 0.123, -1.775], [-4.557, 0.123, -1.775], [-1.519, 0.123, -1.775], [-9.115, 4.341, -1.445], [-6.076, 4.341, -1.445], [-3.038, 4.341, -1.445], [-7.596, 3.348, -1.156], [-4.557, 3.348, -1.156], [-1.519, 3.348, -1.156], [-9.115, 0.476, -0.616], [-6.076, 0.476, -0.616], [-3.038, 0.476, -0.616], [-7.596, 2.88, 0.616], [-4.557, 2.88, 0.616], [-1.519, 2.88, 0.616], [-9.115, 0.008, 1.156], [-6.076, 0.008, 1.156], [-3.038, 0.008, 1.156], [-9.115, 5.143, 1.445], [-6.076, 5.143, 1.445], [-3.038, 5.143, 1.445], [-9.115, 3.233, 1.775], [-6.076, 3.233, 1.775], [-3.038, 3.233, 1.775], [-9.115, 1.343, 2.462], [-6.076, 1.343, 2.462], [-3.038, 1.343, 2.462], [-7.596, 3.399, 3.178], [-4.557, 3.399, 3.178], [-1.519, 3.399, 3.178], [-7.596, 1.509, 3.866], [-4.557, 1.509, 3.866], [-1.519, 1.509, 3.866], [-9.115, 5.727, 4.196], [-6.076, 5.727, 4.196], [-3.038, 5.727, 4.196], [-7.596, 4.734, 4.484], [-4.557, 4.734, 4.484], [-1.519, 4.734, 4.484], [-9.116, 1.872, 5.007], [-6.076, 1.874, 5.039], [-3.034, 1.866, 5.018], [-7.578, 4.303, 6.285], [-4.573, 4.285, 6.27], [-1.52, 4.308, 6.267], [-9.119, 1.384, 6.763], [-3.018, 1.398, 6.788], [-6.067, 1.407, 6.814], [-7.586, 0.413, 7.077], [-1.514, 0.393, 7.081], [-4.548, 0.435, 7.114], [-3.033, 4.635, 7.423], [-9.133, 4.639, 7.43], [-6.071, 4.658, 7.452], [-9.123, 2.749, 8.007], [-3.028, 2.77, 8.031], [-6.064, 2.697, 8.229], [-4.65, 4.766, 8.845], [-7.552, 4.734, 8.89], [-1.499, 4.859, 8.908], [-7.708, 2.785, 9.323], [-4.366, 2.833, 9.393], [-1.522, 3.027, 9.762], [-7.605, 0.929, 9.759], [-1.725, 1.027, 9.793], [-4.622, 0.988, 9.87], [-0.131, 0.198, 10.162], [-7.648, 6.092, 10.162], [-4.651, 6.05, 10.231], [-3.108, 3.451, 10.615], [-8.985, 2.968, 10.613], [-4.656, 5.16, 11.879], [-7.713, 5.845, 11.982], [-0.317, 0.601, 12.011], [-6.813, 2.834, 12.082], [-1.187, 3.979, 12.242], [-3.716, 1.699, 12.282], [-8.823, 2.6, 12.865], [-3.038, 3.519, 12.971], [-5.574, 1.538, 13.236], [-6.351, 4.565, 13.231], [-2.326, 0.502, 13.31], [-9.666, 5.599, 13.326], [-1.71, 2.24, 14.433], [-8.261, 4.221, 14.44], [-4.985, 3.251, 14.463], [-7.52, 1.216, 14.482], [-2.477, 5.272, 14.504], [-4.233, 0.148, 14.56], [-0.366, 0.861, 15.913], [-1.133, 3.902, 15.932], [-4.412, 4.928, 15.934], [-3.655, 1.876, 15.948], [-7.706, 5.948, 15.938], [-6.959, 2.89, 15.938], [-2.29, 0.544, 17.267], [-9.633, 5.651, 17.252], [-6.339, 4.627, 17.27], [-3.038, 3.608, 17.258], [-8.869, 2.587, 17.239], [-5.577, 1.565, 17.261], [-4.985, 3.275, 18.653], [-1.692, 2.256, 18.65], [-7.518, 1.233, 18.648], [-4.223, 0.213, 18.654], [-2.45, 5.325, 18.651], [-8.275, 4.296, 18.653], [-4.402, 5.002, 20.044], [-1.105, 3.971, 20.026], [-6.913, 2.969, 20.015], [-3.623, 1.939, 20.034], [-0.34, 0.903, 20.033], [-7.69, 6.017, 20.034]]}}, {"contact_face": "(311)", "contact_strains_percent": [6.9, -5.3], "area_angstrom2": 37.2, "formula": "C15Ga32O52Zr21", "electron_barrier_eV": 0.2, "hole_barrier_eV": 3.99, "interface_energy_J_per_m2": -2.22, "rough_electron_barriers_at_the_semiconductors_upper_and_lower_faces_from_the_field_in_its_middle_eV": [0.14, 0.25], "k_mesh": [4, 4, 1], "largest_force_eV_per_angstrom": 0.186, "relaxation_settled": true, "thickest_mixed_layer_angstrom": 2.1, "contact_atoms": 36, "contact_atoms_over_3.6_angstrom_from_the_semiconductors": 15, "structure_from_the_learned_potential": {"lattice_angstrom": [[-6.077, 0.0, 0.0], [1.519, -6.128, 0.0], [1.84, -2.537, 38.242]], "species": ["Zr", "Zr", "C", "C", "Zr", "Zr", "C", "C", "Zr", "Zr", "O", "O", "Zr", "Zr", "O", "O", "Ga", "O", "Ga", "O", "Ga", "Ga", "O", "O", "O", "O", "Ga", "Ga", "O", "O", "Ga", "Ga", "O", "O", "O", "O", "Ga", "Ga", "O", "O", "Ga", "Ga", "O", "O", "O", "O", "Ga", "Ga", "O", "O", "Ga", "Ga", "O", "O", "O", "O", "Ga", "Ga", "O", "O", "Ga", "Ga", "O", "O", "O", "O", "Ga", "Ga", "O", "O", "Ga", "Ga", "O", "O", "O", "O", "Ga", "Ga", "O", "O", "Ga", "Ga", "O", "O", "O", "O", "Ga", "Ga", "Ga", "O", "Ga", "O", "O", "Zr", "O", "O", "Zr", "Zr", "C", "O", "Zr", "Zr", "C", "C", "Zr", "Zr", "C", "C", "Zr", "Zr", "C", "C", "Zr", "Zr", "C", "C", "Zr", "Zr", "C", "C"], "cartesian_positions_angstrom": [[-0.936, -1.111, -16.682], [-0.184, -4.177, -16.678], [-1.332, -6.117, -15.903], [-2.09, -3.063, -15.889], [-3.314, -5.024, -15.327], [-4.071, -1.955, -15.315], [0.099, -0.852, -14.463], [0.836, -3.894, -14.463], [-1.074, -2.752, -13.904], [-0.273, -5.847, -13.887], [-3.053, -1.62, -13.312], [-2.39, -4.776, -13.14], [-4.251, -3.724, -12.503], [-4.891, -0.593, -12.486], [0.999, -5.578, -12.037], [0.141, -2.396, -11.899], [-2.998, -2.569, -10.321], [-4.579, -3.872, -10.073], [-0.065, -2.886, -10.068], [-1.582, -3.852, -9.947], [-1.986, -5.755, -9.763], [-4.53, -5.644, -9.351], [-0.062, -1.442, -8.941], [-3.047, -1.418, -8.82], [0.043, -5.513, -8.175], [-3.084, -5.529, -8.036], [-1.546, -1.256, -7.445], [-4.539, -1.29, -7.367], [-4.567, -3.199, -7.219], [-1.508, -3.185, -7.182], [-0.007, -4.193, -6.823], [-3.029, -4.123, -6.785], [-0.01, -0.958, -6.291], [-3.03, -0.916, -6.261], [-3.041, -4.631, -5.044], [0.001, -4.641, -5.058], [0.0, -1.377, -4.484], [-3.038, -1.377, -4.484], [-4.557, -2.371, -4.196], [-1.519, -2.371, -4.196], [-4.557, -4.28, -3.866], [-1.519, -4.28, -3.866], [0.0, -0.043, -3.178], [-3.038, -0.043, -3.178], [-3.038, -4.115, -2.462], [0.0, -4.115, -2.462], [-3.038, -6.005, -1.775], [0.0, -6.005, -1.775], [-4.557, -1.787, -1.445], [-1.519, -1.787, -1.445], [-3.038, -2.78, -1.156], [0.0, -2.78, -1.156], [-4.557, -5.652, -0.616], [-1.519, -5.652, -0.616], [-3.038, -3.248, 0.616], [0.0, -3.248, 0.616], [-4.557, -6.119, 1.156], [-1.519, -6.119, 1.156], [-4.557, -0.985, 1.445], [-1.519, -0.985, 1.445], [-4.557, -2.894, 1.775], [-1.519, -2.894, 1.775], [-4.557, -4.785, 2.462], [-1.519, -4.785, 2.462], [-3.038, -2.729, 3.178], [0.0, -2.729, 3.178], [-3.038, -4.619, 3.866], [0.0, -4.619, 3.866], [-4.557, -0.401, 4.196], [-1.519, -0.401, 4.196], [-3.038, -1.394, 4.484], [0.0, -1.394, 4.484], [-4.56, -4.284, 5.078], [-1.519, -4.24, 5.015], [-3.052, -1.801, 6.297], [0.024, -1.786, 6.282], [-1.528, -4.708, 6.747], [-4.561, -4.801, 6.823], [-3.005, -5.678, 7.232], [-0.046, -5.668, 7.257], [-1.532, -1.448, 7.427], [-4.531, -1.475, 7.477], [-1.54, -3.326, 7.996], [-4.557, -3.501, 8.218], [0.025, -1.287, 8.761], [-3.115, -1.436, 8.989], [-0.102, -3.206, 9.239], [-3.088, -3.61, 9.58], [-1.857, -5.964, 10.007], [0.036, -5.774, 10.589], [-0.297, -1.086, 10.666], [-4.139, -3.537, 11.315], [-4.702, -0.435, 11.374], [-0.184, -4.004, 11.814], [-2.01, -2.97, 12.658], [-1.291, -5.671, 12.751], [-3.928, -1.801, 13.011], [-3.221, -4.798, 13.032], [-5.142, -3.636, 13.77], [-5.734, -0.529, 13.884], [-1.02, -2.566, 14.595], [-0.237, -5.595, 14.602], [-2.952, -1.431, 15.088], [-2.159, -4.48, 15.198], [-4.098, -3.373, 15.936], [-4.821, -0.297, 15.964], [0.806, -5.33, 16.62], [0.032, -2.251, 16.61], [-1.137, -4.205, 17.369], [-1.886, -1.144, 17.375], [-3.071, -3.089, 18.045], [-3.83, -0.035, 18.036], [-5.007, -1.978, 18.757], [-4.248, -5.037, 18.761], [-0.876, -0.867, 19.462], [-0.111, -3.931, 19.468], [-1.29, -5.874, 20.16], [-2.047, -2.811, 20.159], [-3.226, -4.766, 20.882], [-3.984, -1.701, 20.891]]}, "structure_relaxed_in_r2scan": {"lattice_angstrom": [[-6.077, 0.0, 0.0], [1.519, -6.128, 0.0], [1.897, -2.513, 38.266]], "species": ["Zr", "Zr", "C", "C", "Zr", "Zr", "C", "C", "Zr", "Zr", "O", "O", "Zr", "Zr", "O", "O", "Ga", "O", "Ga", "O", "Ga", "Ga", "O", "O", "O", "O", "Ga", "Ga", "O", "O", "Ga", "Ga", "O", "O", "O", "O", "Ga", "Ga", "O", "O", "Ga", "Ga", "O", "O", "O", "O", "Ga", "Ga", "O", "O", "Ga", "Ga", "O", "O", "O", "O", "Ga", "Ga", "O", "O", "Ga", "Ga", "O", "O", "O", "O", "Ga", "Ga", "O", "O", "Ga", "Ga", "O", "O", "O", "O", "Ga", "Ga", "O", "O", "Ga", "Ga", "O", "O", "O", "O", "Ga", "Ga", "Ga", "O", "Ga", "O", "O", "Zr", "O", "O", "Zr", "Zr", "C", "O", "Zr", "Zr", "C", "C", "Zr", "Zr", "C", "C", "Zr", "Zr", "C", "C", "Zr", "Zr", "C", "C", "Zr", "Zr", "C", "C"], "cartesian_positions_angstrom": [[-0.899, -1.129, -16.681], [-0.14, -4.199, -16.677], [-1.273, -6.127, -15.91], [-2.03, -3.078, -15.895], [-3.259, -5.051, -15.309], [-4.016, -1.98, -15.309], [0.142, -0.87, -14.476], [0.898, -3.911, -14.476], [-1.008, -2.755, -13.884], [-0.21, -5.879, -13.846], [-3.068, -1.702, -13.33], [-2.458, -4.803, -13.138], [-4.229, -3.738, -12.504], [-4.824, -0.613, -12.462], [1.0, -5.561, -12.096], [0.125, -2.408, -11.926], [-3.075, -2.452, -10.29], [-4.596, -3.849, -10.084], [-0.09, -2.864, -10.086], [-1.659, -3.758, -9.993], [-1.933, -5.714, -9.838], [-4.543, -5.646, -9.379], [-0.049, -1.468, -8.874], [-3.074, -1.456, -8.705], [0.048, -5.504, -8.156], [-3.081, -5.508, -8.073], [-1.552, -1.25, -7.44], [-4.54, -1.271, -7.378], [-4.57, -3.189, -7.137], [-1.506, -3.182, -7.114], [-0.003, -4.198, -6.817], [-3.033, -4.141, -6.803], [-0.009, -0.934, -6.27], [-3.033, -0.875, -6.23], [-3.041, -4.618, -5.028], [0.002, -4.631, -5.03], [0.0, -1.377, -4.484], [-3.038, -1.377, -4.484], [-4.557, -2.371, -4.196], [-1.519, -2.371, -4.196], [-4.557, -4.28, -3.866], [-1.519, -4.28, -3.866], [0.0, -0.043, -3.178], [-3.038, -0.043, -3.178], [-3.038, -4.115, -2.462], [0.0, -4.115, -2.462], [-3.038, -6.005, -1.775], [0.0, -6.005, -1.775], [-4.557, -1.787, -1.445], [-1.519, -1.787, -1.445], [-3.038, -2.78, -1.156], [0.0, -2.78, -1.156], [-4.557, -5.652, -0.616], [-1.519, -5.652, -0.616], [-3.038, -3.248, 0.616], [0.0, -3.248, 0.616], [-4.557, -6.119, 1.156], [-1.519, -6.119, 1.156], [-4.557, -0.985, 1.445], [-1.519, -0.985, 1.445], [-4.557, -2.894, 1.775], [-1.519, -2.894, 1.775], [-4.557, -4.785, 2.462], [-1.519, -4.785, 2.462], [-3.038, -2.729, 3.178], [0.0, -2.729, 3.178], [-3.038, -4.619, 3.866], [0.0, -4.619, 3.866], [-4.557, -0.401, 4.196], [-1.519, -0.401, 4.196], [-3.038, -1.394, 4.484], [0.0, -1.394, 4.484], [-4.56, -4.269, 5.032], [-1.519, -4.25, 4.991], [-3.052, -1.822, 6.27], [0.014, -1.817, 6.276], [-1.528, -4.718, 6.736], [-4.559, -4.771, 6.787], [-3.025, -5.686, 7.132], [-0.023, -5.668, 7.175], [-1.546, -1.452, 7.48], [-4.529, -1.468, 7.49], [-1.564, -3.359, 7.981], [-4.488, -3.532, 8.205], [0.044, -1.37, 8.783], [-3.07, -1.313, 8.832], [-0.092, -3.272, 9.216], [-3.102, -3.979, 9.542], [-1.686, -6.034, 10.032], [0.145, -5.839, 10.577], [-0.174, -1.186, 10.84], [-4.006, -3.658, 11.25], [-4.509, -0.405, 11.403], [-0.044, -4.007, 11.792], [-1.941, -3.001, 12.689], [-1.108, -5.591, 12.754], [-3.875, -1.834, 13.018], [-3.089, -4.814, 13.04], [-5.011, -3.648, 13.766], [-5.608, -0.532, 13.921], [-0.893, -2.525, 14.568], [-0.14, -5.58, 14.607], [-2.844, -1.431, 15.094], [-2.062, -4.485, 15.206], [-3.976, -3.37, 15.953], [-4.705, -0.294, 15.974], [0.923, -5.312, 16.622], [0.138, -2.244, 16.608], [-1.023, -4.194, 17.38], [-1.757, -1.132, 17.388], [-2.964, -3.082, 18.049], [-3.716, -0.024, 18.056], [-4.894, -1.969, 18.777], [-4.129, -5.028, 18.786], [-0.765, -0.855, 19.477], [0.002, -3.92, 19.484], [-1.185, -5.871, 20.179], [-1.941, -2.806, 20.178], [-3.112, -4.751, 20.896], [-3.872, -1.69, 20.921]]}}, {"contact_face": "(111)", "contact_strains_percent": [3.7, -6.6], "area_angstrom2": 55.9, "formula": "C24Ga48O81Zr30", "electron_barrier_eV": 0.02, "hole_barrier_eV": 4.17, "interface_energy_J_per_m2": -2.94, "k_mesh": [4, 4, 1], "largest_force_eV_per_angstrom": 0.073, "relaxation_settled": true, "thickest_mixed_layer_angstrom": 0.0, "contact_atoms": 54, "contact_atoms_over_3.6_angstrom_from_the_semiconductors": 30, "structure_from_the_learned_potential": {"lattice_angstrom": [[-1.519, 6.128, 0.0], [-9.115, 0.0, 0.0], [2.391, -3.015, 37.056]], "species": ["Zr", "Zr", "Zr", "Zr", "Zr", "Zr", "C", "C", "C", "C", "C", "C", "Zr", "Zr", "Zr", "Zr", "Zr", "Zr", "O", "O", "O", "O", "O", "O", "O", "O", "Ga", "Ga", "Ga", "O", "O", "O", "Ga", "Ga", "Ga", "O", "O", "O", "O", "O", "O", "Ga", "Ga", "Ga", "O", "O", "O", "Ga", "Ga", "Ga", "O", "O", "O", "O", "O", "O", "Ga", "Ga", "Ga", "O", "O", "O", "Ga", "Ga", "Ga", "O", "O", "O", "O", "O", "O", "Ga", "Ga", "Ga", "O", "O", "O", "Ga", "Ga", "Ga", "O", "O", "O", "O", "O", "O", "Ga", "Ga", "Ga", "O", "O", "O", "Ga", "Ga", "Ga", "O", "O", "O", "O", "O", "O", "Ga", "Ga", "Ga", "O", "O", "O", "Ga", "Ga", "Ga", "O", "O", "O", "O", "O", "O", "Ga", "Ga", "Ga", "O", "O", "O", "Ga", "Ga", "Ga", "O", "O", "O", "O", "O", "O", "Ga", "Ga", "O", "O", "O", "Ga", "Ga", "Ga", "Ga", "O", "O", "O", "O", "O", "O", "O", "Zr", "Zr", "Zr", "Zr", "Zr", "Zr", "C", "C", "C", "C", "C", "C", "Zr", "Zr", "Zr", "Zr", "Zr", "Zr", "C", "C", "C", "C", "C", "C", "Zr", "Zr", "Zr", "Zr", "Zr", "Zr", "C", "C", "C", "C", "C", "C"], "cartesian_positions_angstrom": [[-6.588, 1.806, -15.964], [-0.771, 2.822, -15.949], [-1.54, 5.895, -15.946], [-3.317, 0.775, -15.916], [-7.338, 4.893, -15.907], [-4.065, 3.867, -15.886], [-7.927, 3.159, -14.567], [-7.177, 0.096, -14.525], [-2.124, 4.224, -14.519], [-4.667, 2.108, -14.476], [-5.442, 5.202, -14.457], [-1.326, 1.12, -14.444], [-2.703, 2.486, -13.293], [-9.285, 4.492, -13.286], [-5.983, 3.449, -13.28], [-8.421, 1.412, -13.261], [-5.171, 0.408, -12.897], [-3.308, 5.621, -12.877], [-3.261, 0.792, -12.319], [-6.651, 1.703, -12.209], [-10.424, 5.846, -12.17], [-1.078, 3.02, -12.014], [-4.205, 3.792, -11.946], [-7.534, 4.388, -11.909], [-1.622, -0.021, -10.639], [-4.81, 0.2, -10.634], [-7.476, 3.497, -10.231], [-1.313, 3.148, -10.174], [-4.384, 3.415, -10.112], [-8.84, 2.194, -9.993], [-2.925, 2.343, -9.839], [-5.974, 2.524, -9.824], [-3.162, 0.414, -9.694], [-0.169, 0.372, -9.507], [-5.971, 0.647, -9.287], [-1.265, 4.664, -9.098], [-7.584, 4.723, -8.837], [-4.554, 4.725, -8.811], [-7.568, 0.628, -8.229], [-1.443, 0.589, -8.065], [-4.496, 0.656, -8.056], [-9.084, 4.816, -7.482], [-6.089, 4.837, -7.414], [-3.09, 4.899, -7.34], [-9.107, 2.909, -7.216], [-3.017, 2.983, -7.154], [-6.073, 2.926, -7.114], [-7.598, 1.937, -6.817], [-1.513, 1.968, -6.796], [-4.526, 1.998, -6.756], [-1.488, 5.159, -6.322], [-7.609, 5.206, -6.284], [-4.592, 5.224, -6.251], [-7.604, 1.472, -5.059], [-4.55, 1.484, -5.026], [-1.52, 1.481, -5.048], [-1.519, 4.751, -4.484], [-7.596, 4.751, -4.484], [-4.557, 4.751, -4.484], [-9.115, 3.757, -4.196], [-6.076, 3.757, -4.196], [-3.038, 3.757, -4.196], [-9.115, 1.848, -3.866], [-6.076, 1.848, -3.866], [-3.038, 1.848, -3.866], [-1.519, 6.085, -3.178], [-7.596, 6.085, -3.178], [-4.557, 6.085, -3.178], [-7.596, 2.013, -2.462], [-4.557, 2.013, -2.462], [-1.519, 2.013, -2.462], [-7.596, 0.123, -1.775], [-4.557, 0.123, -1.775], [-1.519, 0.123, -1.775], [-9.115, 4.341, -1.445], [-6.076, 4.341, -1.445], [-3.038, 4.341, -1.445], [-7.596, 3.348, -1.156], [-4.557, 3.348, -1.156], [-1.519, 3.348, -1.156], [-9.115, 0.476, -0.616], [-6.076, 0.476, -0.616], [-3.038, 0.476, -0.616], [-7.596, 2.88, 0.616], [-4.557, 2.88, 0.616], [-1.519, 2.88, 0.616], [-9.115, 0.008, 1.156], [-6.076, 0.008, 1.156], [-3.038, 0.008, 1.156], [-9.115, 5.143, 1.445], [-6.076, 5.143, 1.445], [-3.038, 5.143, 1.445], [-9.115, 3.233, 1.775], [-6.076, 3.233, 1.775], [-3.038, 3.233, 1.775], [-9.115, 1.343, 2.462], [-6.076, 1.343, 2.462], [-3.038, 1.343, 2.462], [-7.596, 3.399, 3.178], [-4.557, 3.399, 3.178], [-1.519, 3.399, 3.178], [-7.596, 1.509, 3.866], [-4.557, 1.509, 3.866], [-1.519, 1.509, 3.866], [-9.115, 5.727, 4.196], [-6.076, 5.727, 4.196], [-3.038, 5.727, 4.196], [-7.596, 4.734, 4.484], [-4.557, 4.734, 4.484], [-1.519, 4.734, 4.484], [-9.123, 1.889, 5.027], [-6.064, 1.874, 5.064], [-3.038, 1.869, 5.075], [-7.588, 4.268, 6.269], [-4.564, 4.276, 6.307], [-1.521, 4.254, 6.26], [-9.129, 1.351, 6.744], [-6.057, 1.425, 6.832], [-3.045, 1.426, 6.839], [-7.587, 0.404, 7.053], [-1.532, 0.389, 7.169], [-4.546, 0.413, 7.219], [-9.104, 4.643, 7.356], [-3.024, 4.587, 7.388], [-6.088, 4.605, 7.433], [-9.132, 2.713, 8.059], [-6.127, 2.766, 8.169], [-3.032, 2.766, 8.207], [-1.463, 4.749, 8.8], [-7.569, 4.754, 8.863], [-4.583, 4.817, 9.011], [-7.657, 2.798, 9.324], [-1.351, 2.911, 9.537], [-7.598, 0.898, 9.643], [-1.528, 1.015, 9.819], [-4.715, 1.224, 9.858], [-4.252, 3.118, 9.862], [-1.549, 6.133, 9.983], [-3.162, 0.24, 10.009], [-7.611, 6.115, 10.138], [-8.924, 2.995, 10.756], [-2.598, 3.22, 10.879], [-4.913, 3.657, 11.603], [-7.5, 5.071, 11.71], [-1.682, 5.785, 11.786], [-3.389, 0.489, 11.852], [-6.757, 1.62, 11.932], [-8.125, 3.002, 12.798], [-2.388, 4.011, 12.885], [-4.956, 1.979, 12.974], [-1.632, 0.912, 13.002], [-5.709, 5.023, 13.008], [-8.958, 6.091, 13.045], [-9.591, 4.274, 14.101], [-3.687, 5.348, 14.175], [-2.974, 2.295, 14.174], [-8.803, 1.318, 14.184], [-6.282, 3.305, 14.242], [-5.501, 0.257, 14.287], [-1.022, 2.64, 15.638], [-4.304, 3.659, 15.668], [-7.603, 4.664, 15.678], [-1.78, 5.711, 15.671], [-3.563, 0.604, 15.688], [-6.848, 1.614, 15.698], [-8.228, 2.942, 17.009], [-2.394, 3.972, 16.987], [-5.688, 4.985, 17.0], [-8.987, 5.998, 17.007], [-1.624, 0.898, 16.995], [-4.914, 1.927, 17.012], [-5.522, 0.208, 18.397], [-8.822, 1.222, 18.398], [-2.987, 2.249, 18.393], [-6.284, 3.266, 18.392], [-9.584, 4.286, 18.392], [-3.747, 5.316, 18.398], [-7.65, 4.611, 19.76], [-1.833, 5.628, 19.784], [-3.587, 0.525, 19.765], [-6.889, 1.54, 19.769], [-1.067, 2.564, 19.792], [-4.338, 3.59, 19.772]]}, "structure_relaxed_in_r2scan": {"lattice_angstrom": [[-1.519, 6.128, 0.0], [-9.115, 0.0, 0.0], [2.409, -3.032, 37.046]], "species": ["Zr", "Zr", "Zr", "Zr", "Zr", "Zr", "C", "C", "C", "C", "C", "C", "Zr", "Zr", "Zr", "Zr", "Zr", "Zr", "O", "O", "O", "O", "O", "O", "O", "O", "Ga", "Ga", "Ga", "O", "O", "O", "Ga", "Ga", "Ga", "O", "O", "O", "O", "O", "O", "Ga", "Ga", "Ga", "O", "O", "O", "Ga", "Ga", "Ga", "O", "O", "O", "O", "O", "O", "Ga", "Ga", "Ga", "O", "O", "O", "Ga", "Ga", "Ga", "O", "O", "O", "O", "O", "O", "Ga", "Ga", "Ga", "O", "O", "O", "Ga", "Ga", "Ga", "O", "O", "O", "O", "O", "O", "Ga", "Ga", "Ga", "O", "O", "O", "Ga", "Ga", "Ga", "O", "O", "O", "O", "O", "O", "Ga", "Ga", "Ga", "O", "O", "O", "Ga", "Ga", "Ga", "O", "O", "O", "O", "O", "O", "Ga", "Ga", "Ga", "O", "O", "O", "Ga", "Ga", "Ga", "O", "O", "O", "O", "O", "O", "Ga", "Ga", "O", "O", "O", "Ga", "Ga", "Ga", "Ga", "O", "O", "O", "O", "O", "O", "O", "Zr", "Zr", "Zr", "Zr", "Zr", "Zr", "C", "C", "C", "C", "C", "C", "Zr", "Zr", "Zr", "Zr", "Zr", "Zr", "C", "C", "C", "C", "C", "C", "Zr", "Zr", "Zr", "Zr", "Zr", "Zr", "C", "C", "C", "C", "C", "C"], "cartesian_positions_angstrom": [[-6.595, 1.801, -15.97], [-0.776, 2.821, -15.951], [-1.542, 5.892, -15.958], [-3.315, 0.773, -15.923], [-7.345, 4.881, -15.92], [-4.072, 3.863, -15.896], [-7.915, 3.171, -14.548], [-7.162, 0.102, -14.51], [-2.108, 4.23, -14.504], [-4.663, 2.124, -14.457], [-5.421, 5.211, -14.447], [-1.327, 1.128, -14.432], [-2.71, 2.496, -13.293], [-9.298, 4.496, -13.273], [-6.01, 3.464, -13.273], [-8.405, 1.402, -13.269], [-5.17, 0.448, -12.955], [-3.331, 5.642, -12.9], [-3.262, 0.823, -12.279], [-6.643, 1.719, -12.186], [-10.415, 5.861, -12.15], [-1.109, 3.035, -11.984], [-4.21, 3.788, -11.932], [-7.559, 4.356, -11.876], [-1.625, -0.038, -10.627], [-4.839, 0.184, -10.629], [-7.483, 3.47, -10.23], [-1.335, 3.16, -10.168], [-4.395, 3.413, -10.121], [-8.867, 2.204, -9.922], [-2.938, 2.341, -9.783], [-5.976, 2.527, -9.766], [-3.189, 0.42, -9.778], [-0.188, 0.374, -9.519], [-5.974, 0.648, -9.286], [-1.309, 4.663, -9.039], [-7.591, 4.699, -8.806], [-4.557, 4.726, -8.797], [-7.554, 0.622, -8.198], [-1.411, 0.588, -8.036], [-4.519, 0.651, -8.033], [-9.082, 4.824, -7.48], [-6.083, 4.847, -7.43], [-3.084, 4.902, -7.365], [-9.104, 2.926, -7.14], [-3.016, 2.988, -7.094], [-6.073, 2.943, -7.05], [-7.594, 1.939, -6.823], [-1.51, 1.964, -6.799], [-4.528, 1.997, -6.762], [-1.487, 5.163, -6.298], [-7.603, 5.212, -6.262], [-4.58, 5.228, -6.24], [-7.601, 1.485, -5.039], [-4.55, 1.498, -5.008], [-1.52, 1.494, -5.026], [-1.519, 4.751, -4.484], [-7.596, 4.751, -4.484], [-4.557, 4.751, -4.484], [-9.115, 3.757, -4.196], [-6.076, 3.757, -4.196], [-3.038, 3.757, -4.196], [-9.115, 1.848, -3.866], [-6.076, 1.848, -3.866], [-3.038, 1.848, -3.866], [-1.519, 6.085, -3.178], [-7.596, 6.085, -3.178], [-4.557, 6.085, -3.178], [-7.596, 2.013, -2.462], [-4.557, 2.013, -2.462], [-1.519, 2.013, -2.462], [-7.596, 0.123, -1.775], [-4.557, 0.123, -1.775], [-1.519, 0.123, -1.775], [-9.115, 4.341, -1.445], [-6.076, 4.341, -1.445], [-3.038, 4.341, -1.445], [-7.596, 3.348, -1.156], [-4.557, 3.348, -1.156], [-1.519, 3.348, -1.156], [-9.115, 0.476, -0.616], [-6.076, 0.476, -0.616], [-3.038, 0.476, -0.616], [-7.596, 2.88, 0.616], [-4.557, 2.88, 0.616], [-1.519, 2.88, 0.616], [-9.115, 0.008, 1.156], [-6.076, 0.008, 1.156], [-3.038, 0.008, 1.156], [-9.115, 5.143, 1.445], [-6.076, 5.143, 1.445], [-3.038, 5.143, 1.445], [-9.115, 3.233, 1.775], [-6.076, 3.233, 1.775], [-3.038, 3.233, 1.775], [-9.115, 1.343, 2.462], [-6.076, 1.343, 2.462], [-3.038, 1.343, 2.462], [-7.596, 3.399, 3.178], [-4.557, 3.399, 3.178], [-1.519, 3.399, 3.178], [-7.596, 1.509, 3.866], [-4.557, 1.509, 3.866], [-1.519, 1.509, 3.866], [-9.115, 5.727, 4.196], [-6.076, 5.727, 4.196], [-3.038, 5.727, 4.196], [-7.596, 4.734, 4.484], [-4.557, 4.734, 4.484], [-1.519, 4.734, 4.484], [-9.122, 1.875, 5.006], [-6.067, 1.866, 5.038], [-3.037, 1.861, 5.043], [-7.589, 4.274, 6.252], [-4.567, 4.278, 6.287], [-1.521, 4.259, 6.244], [-9.13, 1.364, 6.753], [-6.062, 1.429, 6.834], [-3.044, 1.438, 6.836], [-7.588, 0.405, 6.989], [-1.535, 0.388, 7.097], [-4.547, 0.415, 7.138], [-9.102, 4.653, 7.374], [-3.025, 4.591, 7.404], [-6.089, 4.615, 7.447], [-9.129, 2.73, 8.033], [-6.15, 2.774, 8.14], [-3.031, 2.773, 8.163], [-1.463, 4.775, 8.77], [-7.571, 4.786, 8.834], [-4.578, 4.82, 8.962], [-7.666, 2.814, 9.328], [-1.357, 2.924, 9.55], [-7.603, 0.908, 9.594], [-1.525, 1.018, 9.763], [-4.698, 1.212, 9.804], [-4.28, 3.114, 9.871], [-1.543, 6.143, 10.0], [-3.148, 0.232, 10.012], [-7.621, 6.153, 10.16], [-8.927, 3.012, 10.716], [-2.64, 3.286, 10.825], [-5.002, 3.609, 11.56], [-7.506, 5.084, 11.692], [-1.651, 5.779, 11.786], [-3.352, 0.434, 11.836], [-6.78, 1.586, 11.933], [-8.169, 2.95, 12.816], [-2.352, 3.98, 12.9], [-4.969, 1.975, 13.0], [-1.618, 0.89, 13.03], [-5.719, 4.999, 13.001], [-8.943, 6.064, 13.069], [-9.597, 4.272, 14.154], [-3.701, 5.314, 14.187], [-2.989, 2.26, 14.192], [-8.779, 1.29, 14.231], [-6.275, 3.278, 14.25], [-5.503, 0.231, 14.288], [-1.012, 2.602, 15.67], [-4.299, 3.627, 15.691], [-7.598, 4.644, 15.693], [-1.769, 5.672, 15.685], [-3.558, 0.573, 15.693], [-6.853, 1.594, 15.711], [-8.222, 2.916, 17.016], [-2.394, 3.943, 17.002], [-5.69, 4.961, 17.011], [-8.98, 5.973, 17.02], [-1.63, 0.882, 17.009], [-4.908, 1.909, 17.025], [-5.516, 0.182, 18.389], [-8.814, 1.2, 18.399], [-2.98, 2.219, 18.396], [-6.276, 3.24, 18.389], [-9.575, 4.265, 18.39], [-3.741, 5.287, 18.398], [-7.625, 4.598, 19.78], [-1.813, 5.615, 19.793], [-3.573, 0.512, 19.774], [-6.873, 1.53, 19.781], [-1.05, 2.552, 19.805], [-4.323, 3.58, 19.792]]}}], "notes_on_the_results": {"notes": ["in cell 3 one or more of the contact's atoms have at least four O neighbours, as in their oxide, which the mixed layer's thickness can miss; the barrier is that of this reacted interface", "in cells 1, 2, 3 and 4 the two interfaces together hold much more O than the semiconductor's formula gives, as the search could add and remove atoms; a real contact with less O to draw on could have another barrier", "at electron barriers under 0.31 eV the Fermi level is inside r²SCAN's own conduction band, whose electrons may hold the barrier up", "in 1 of its 4 cells the two crystals have mixed, so the interface isn't abrupt: the barrier there is that of the mixed layer found, and not of the contact's own crystal and face, and the interface energy includes the heat of that reaction, as far as this thin cell and short search let it go", "the search could add or remove atoms at the chemical potentials given, as if from a reservoir, and the interface energy includes what that gained; had the two crystals been their only source, with pure elements left over, the same cells would give 0.36 J/m², or less if those elements reacted in turn", "the valence edge is the highest level on the k-mesh, without spin–orbit coupling, so the gap and the hole barrier may be a little over this method's converged values"]}, "run_times": ["structure search with the learned potential PET-MAD, 5 runs (120 to 242 atoms): 551 to 1,318 s each on 16 vCPUs (AMD EPYC, Intel Xeon).", "r²SCAN relaxation, 4 runs (120 to 242 atoms): 191 to 529 s each on 16 vCPUs (Intel Xeon).", "r²SCAN single point (242 atoms): 2,359 s on 16 vCPUs (Intel Xeon).", "r²SCAN single point, 3 runs (120 to 183 atoms): 185 to 389 s each on 16 vCPUs (Intel Xeon)."]}